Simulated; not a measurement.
{"reaction": "Hf(GeH3)Cl3 → HfCl3 + GeH3", "what": "Loss of GeH3 from trichloro(germyl)hafnium as a radical, in the gas", "ligands": {"GeH3": "germyl"}, "about": "Each species is calculated as one uncharged molecule in vacuum, in its lowest form found, whatever its form in a real solid, liquid or vapour. Molecules are chosen to fill series, and some have never been made.", "series": ["Loss of GeH3 from M(GeH3)Cl3 as a radical, in the gas", "Loss of X from HfCl3X as a radical, in the gas"], "method": {"program": "The DFT code, in Gaussian basis sets, with all electrons and scalar relativity (X2C).", "structures": "Shapes, conformers and spins were searched with the learned potential OrbMol-v2. The lowest few of each spin were then relaxed in PBE0-D3(BJ), which also gave the harmonic vibrations. That used x2c-TZVPPall on C and H, and the energies' basis on other atoms.", "energies": "Single points on those structures, each with a search for lower electronic states, in x2c-TZVPPall (quadruple zeta from K on) with added diffuse functions, and with no counterpoise correction. Open shells are unrestricted, and so is a singlet where that lowers it. Each species has the spin that is lowest in ωB97M-V, which is the main method. ωB97M(2) is a double hybrid. Its second-order term can fail badly for a partly filled d shell, above all in the first row.", "CCSD(T)": "On restricted Hartree–Fock orbitals, in x2c-TZVPPall, plus MP2's change on going to x2c-QZVPPall with added diffuse functions. Hf to Hg instead have cc-pwCVTZ-PP and cc-pwCVQZ-PP, with core potentials. The valence is correlated, with any shells just under it, and the rest is frozen. It isn't extrapolated to a complete basis.", "thermal_terms": "An ideal gas at 1 bar, of rigid rotors with PBE0-D3(BJ)'s unscaled harmonic vibrations. The entropy of modes under about 100 cm⁻¹ is damped by Grimme's formula. Only one conformer counts, so entropies and free energies of floppy molecules are rough. All the methods share these terms, and the spin–orbit shift.", "charges_and_bond_orders": "Intrinsic charges and spin populations come from the DFT code's own form of intrinsic atomic orbitals, and bond orders are Wiberg–Mayer indices in similar orbitals.", "spin_orbit_coupling": "Its shift is that of self-consistent two-component PBE0, in a triple-zeta basis with spin–orbit core potentials on heavy atoms. A light degenerate radical has its first-order lowering instead, and a free F, Cl or Br atom has its hydride's shift plus that lowering (an atom's from the DFT code's built-in PBE atom)."}, "check_against_measurements": "This reaction counts as unchecked, as the check had too few cases like it. On 30 measured transition metals' bond enthalpies (nearly all to F, Cl or methyl, and none of them to Zr or Hf), ωB97M-V is off by a mean of 18 kJ/mol (4.8%), and passes the marks that were set beforehand.", "check_of_the_search": "Of 139 random reactions that were searched again, with 2.5 times the effort and other random starts, 0 of 263 species and 2 of 32 saddles came out over 4 kJ/mol lower. The largest fall in a barrier was 41 kJ/mol (13%). The reaction enthalpies moved by a mean of 0.1 kJ/mol (0.04%). That leaves out 1 whose repeat hadn't ended.", "products_less_reactants": {"enthalpy_at_298_K_kJ_per_mol": {"ωB97M-V": 247.2, "PBE0-D3(BJ)": 248.7, "r²SCAN-D4": 241.8, "ωB97M(2)": 255.2, "CCSD(T)": 256.5}, "agreement": "The 5 values agree on its sign. They span 15 kJ/mol, or 6% of ωB97M-V's.", "its_parts_kJ_per_mol": {"ωB97M-V electronic energy": 254.3, "spin–orbit shift": -0.3, "PBE0-D3(BJ) zero-point energy": -7.4, "heating to 298 K": 0.6}, "PBE0-D3(BJ)_entropy_at_298_K_J_per_mol_K": 156, "ωB97M-V_Gibbs_energy_at_1_bar_kJ_per_mol": {"298 K": 201, "500 K": 168, "700 K": 135}, "D3(BJ)_dispersion's_part_of_PBE0's_value_kJ_per_mol": 9.8}, "the_broken_bond_in_PBE0-D3(BJ)": {"ligand": "GeH3", "distances_Å": {"Hf–Ge": 2.717}, "bond_order": 0.9, "relaxed_force_constant_N_per_m": 120, "ligand's_intrinsic_charge_e": -0.27, "ligand's_Bader_charge_e": -0.38, "electronic_energy_to_part_the_unrelaxed_fragments_kJ_per_mol": 272, "their_relaxation_afterwards_kJ_per_mol": {"the rest": -13, "the ligand": -4}}, "ceilings_on_the_rate": {"method": "A rough ceiling, as no path was searched: the equilibrium constant, times the rate at which the two products would rejoin if every collision of hard spheres 5 Å across did so, and at most kT/h. A barrier to rejoining, a change of spin or the need to line up makes the real rate lower, perhaps by powers of ten. It's the forward rate alone, in the high-pressure limit, so a small molecule at a reactor's pressure can be far slower, and a surface far faster. The rates aren't checked against measurements, and an error of 10 kJ/mol changes one 8-fold at 300 °C. The methods share their entropies, whose error can be tenfold too, and isn't in the spread.", "200 °C": {"log10_of_the_rate_per_s": {"ωB97M-V": -9.3, "PBE0-D3(BJ)": -9.5, "r²SCAN-D4": -8.7, "ωB97M(2)": -10.2, "CCSD(T)": -10.3}, "spread_across_methods_in_powers_of_ten": 1.6, "in_ωB97M-V": {"set_by": "the products' parting", "ΔH_kJ_per_mol": 245, "log10_of_the_prefactor_of_exp(−ΔH/RT)_per_s": 17.7}}, "300 °C": {"log10_of_the_rate_per_s": {"ωB97M-V": -4.6, "PBE0-D3(BJ)": -4.7, "r²SCAN-D4": -4.1, "ωB97M(2)": -5.3, "CCSD(T)": -5.4}, "spread_across_methods_in_powers_of_ten": 1.3, "in_ωB97M-V": {"set_by": "the products' parting", "ΔH_kJ_per_mol": 244, "log10_of_the_prefactor_of_exp(−ΔH/RT)_per_s": 17.6}}, "400 °C": {"log10_of_the_rate_per_s": {"ωB97M-V": -1.2, "PBE0-D3(BJ)": -1.3, "r²SCAN-D4": -0.8, "ωB97M(2)": -1.8, "CCSD(T)": -1.9}, "spread_across_methods_in_powers_of_ten": 1.1, "in_ωB97M-V": {"set_by": "the products' parting", "ΔH_kJ_per_mol": 242, "log10_of_the_prefactor_of_exp(−ΔH/RT)_per_s": 17.5}}}, "species": [{"species": "Hf(GeH3)Cl3", "name": "trichloro(germyl)hafnium", "formula": "H3Cl3GeHf", "spin": "singlet", "starts_relaxed": {"by the learned potential": 16, "by DFT, until clearly higher": 4}, "in_PBE0-D3(BJ)": {"bonds_to_the_centre": [{"ligand": "GeH3", "count": 1, "distances_Å": {"Hf–Ge": 2.717}, "bond_order": 0.9, "relaxed_force_constant_N_per_m": 120, "ligand's_intrinsic_charge_e": -0.27}, {"ligand": "Cl", "count": 3, "distances_Å": {"Hf–Cl": 2.299}, "bond_order": 1.1, "relaxed_force_constant_N_per_m": 260, "ligand's_intrinsic_charge_e": -0.3}], "angles_degrees": {"Cl–Hf–Cl": [114], "Cl–Hf–Ge": [104, 105]}, "centre's_charge_e": {"intrinsic": 1.16, "Bader": 2.21}, "dipole_moment_D": 0.73, "highest_filled_level_eV": -7.76, "orbital_gap_eV": 5.36, "zero_point_energy_kJ_per_mol": 68.2, "entropy_at_298_K_J_per_mol_K": 421, "strongest_harmonic_infrared_bands_[cm⁻¹,km/mol]": [[401, 131], [773, 234], [882, 47], [2104, 76], [2115, 206]], "atoms_Å": "Hf 0.000 0.000 0.000; Ge -1.743 0.738 1.950; H -1.025 1.141 3.244; H -2.603 1.937 1.531; H -2.713 -0.392 2.319; Cl 1.309 1.860 -0.338; Cl 1.136 -1.787 0.895; Cl -1.337 -0.540 -1.791"}}, {"species": "HfCl3", "name": "hafnium trichloride", "formula": "Cl3Hf", "spin": "doublet", "⟨S²⟩_in_ωB97M-V": 0.751, "starts_relaxed": {"by the learned potential": 16, "by DFT, until clearly higher": 5}, "in_PBE0-D3(BJ)": {"bonds_to_the_centre": [{"ligand": "Cl", "count": 3, "distances_Å": {"Hf–Cl": 2.307}, "bond_order": 1.06, "relaxed_force_constant_N_per_m": 251, "ligand's_intrinsic_charge_e": -0.33}], "angles_degrees": {"Cl–Hf–Cl": [120]}, "centre's_charge_e": {"intrinsic": 1.0, "Bader": 1.93}, "centre's_intrinsic_spin_population": 1.05, "dipole_moment_D": 0.0, "highest_filled_level_eV": -6.13, "orbital_gap_eV": 3.63, "zero_point_energy_kJ_per_mol": 8.3, "entropy_at_298_K_J_per_mol_K": 347, "strongest_harmonic_infrared_bands_[cm⁻¹,km/mol]": [[393, 173]], "atoms_Å": "Hf 0.000 0.000 0.000; Cl 0.525 -2.243 0.124; Cl -2.089 0.659 -0.722; Cl 1.567 1.585 0.594"}}, {"species": "GeH3", "name": "germyl radical", "formula": "H3Ge", "smiles": "[GeH3]", "spin": "doublet", "⟨S²⟩_in_ωB97M-V": 0.751}], "run_times": ["search over shapes, conformers and spins, with the learned potential OrbMol-v2, 3 runs (4 to 8 atoms): 13 to 22 s each on 4 vCPUs (AMD EPYC).", "PBE0-D3(BJ) relaxations and vibrations, in the DFT code (8 atoms): 672 s on 8 vCPUs (AMD EPYC).", "single points in four functionals, with PBE0's charges and bond orders, in the DFT code (8 atoms): 96 s on 8 vCPUs (AMD EPYC).", "PBE0-D3(BJ) relaxations and vibrations, in the DFT code, 2 runs (4 atoms): 54 to 500 s each on 4 vCPUs (AMD EPYC).", "single points in four functionals, with PBE0's charges and bond orders, in the DFT code, 2 runs (4 atoms): 15 to 69 s each on 4 vCPUs (AMD EPYC).", "PBE0 single points without and with spin–orbit coupling, in the DFT code, 3 runs (4 to 8 atoms): 8 to 28 s each on 4 vCPUs (AMD EPYC).", "CCSD(T) in a triple-zeta basis, and MP2 in a quadruple-zeta one, in the DFT code (8 atoms): 95 s on 16 vCPUs (AMD EPYC).", "CCSD(T) in a triple-zeta basis, and MP2 in a quadruple-zeta one, in the DFT code (4 atoms): 118 s on 8 vCPUs (AMD EPYC).", "CCSD(T) in a triple-zeta basis, and MP2 in a quadruple-zeta one, in the DFT code (4 atoms): 16 s on 4 vCPUs (AMD EPYC).", "PBE0-D3(BJ) single points of the two unrelaxed fragments, in the DFT code (4 atoms): 18 s on 4 vCPUs (AMD EPYC)."]}